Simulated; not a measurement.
{"formula": "P2TeS6", "space_group": "R3", "property": "doping limits", "method": {"name": "r²SCAN+rVV10 supercells of the charged native defects, at one k-point, corrected for their size, and set against HSE06's band edges", "program": "VASP 6.6.1, with our DFT code for the band edges and the permittivity, and pydefect 0.10.1 for the correction", "known_error": "Where two crystals' limits differed by 0.75 eV or more, the one with the lower value had reached the higher measured carrier density in 26 of 26 p-type pairs, mostly against three oxides, and 36 of 47 n-type ones, and in wide gaps the limits can be too hopeful by 0.7 eV or more."}, "notes": ["A limit is the Fermi level at which the first of these native defects costs nothing, and says nothing of whether a dopant dissolves or is shallow.", "The remaining notes are on the crystal's structure and ground state.", "The gap in r²SCAN+rVV10 is typically 20 to 30% too narrow, by our tests.", "With spin–orbit coupling a gap in r²SCAN+rVV10 is usually too narrow, so it needn't be nearer the real one than the gap without."], "structure": {"cell": {"a": 6.141, "c": 19.541}, "sites": [["P", "3a", 0, 0, 0], ["P", "3a", 0, 0, 0.1136], ["Te", "3a", 0, 0, 0.3896], ["S", "9b", 0, 0.6828, 0.1427], ["S", "9b", -0.0084, 0.3126, 0.9712]], "relaxed_in": "r²SCAN+rVV10", "starting_structure": "a guess, made by putting other elements into another crystal's structure, and relaxing or resizing it with learned potentials"}, "values": {"host_band_gap_eV": 1.99, "p_type_limit_above_valence_band_eV": 0.22, "n_type_limit_below_conduction_band_eV": null, "growth_for_these_limits": "the best for each doping"}, "ground_state": {"method": "r²SCAN+rVV10", "program": "our DFT code", "energy_above_hull_meV_per_atom": 0, "magnetic_order": "none"}, "notes_on_the_results": {"notes": ["The limits are from vacancies of P, Te and S; interstitial P, Te and S; the antisites P on Te, P on S, Te on P, Te on S, S on P and S on Te. Net charges are in brackets, with any spin. The elements' usual charges are no guide here, so each is taken with its electrons paired at growing charges of both signs, up to one that is too great for it, and beyond 4 only as far as its ions' full charges lead. Unpaired electrons are tried where one of those states has a level for them. A listed state needn't be the defect's stable one anywhere in the gap, and at a high charge may include carriers that the host traps beside it. A defect that rebuilds its bonds in a way that wasn't calculated may cost less, which would make a limit too hopeful. The supercell has 54 atoms, and its images lie 11.4 Å apart. There, at one mean-value k-point, away from Γ, VASP relaxed 255 defect structures with PBEsol, and then, with r²SCAN+rVV10, each defect's best at each charge that it held. A relaxation stops, often at its first step in the second functional, once it is predicted to gain under 4 meV more in the first or 8 meV in the second, and that gain is counted. One that runs out of steps may have up to 50 meV left. The size correction (after Kumagai and Oba) uses a static permittivity of 6 to 32 by axis.", "Aligned by the mean electrostatic potential, HSE06's valence-band top lies 0.21 eV below r²SCAN+rVV10's, and its conduction-band bottom 0.17 eV above r²SCAN+rVV10's, whose gap is 1.62 eV with the supercell's settings. These values leave out spin–orbit coupling, which narrows the ground state's gap by 0.17 eV. The chemical potentials are bounded by the crystal's competing phases, calculated in our DFT code with r²SCAN+rVV10 at 0 K. Any lower form of its own formula is ignored.", "p-type limit: 0.22 eV, counted from the valence-band top into the gap. With the Fermi level there, interstitial Te (4+) costs nothing. By HSE06's edges that is too near the edge to tell whether p-type doping is hindered. This is in the growth that favours p-type doping most, with chemical potentials, counted from the elements at 0 K, of −0.61 eV for P, −0.01 eV for Te and −0.05 eV for S, in equilibrium with solid P₂S₇ from the Materials Project and solid P₄S₁₀ from the Materials Project.", "In that growth, with the Fermi level at the valence-band top, the formation energies, in the order in which the donors would pin it, are −0.87 eV for interstitial Te (4+), −0.09 eV for interstitial P (3+), −0.04 eV for interstitial Te (6+), 0.09 eV for interstitial Te (3+, spin 1/2), 0.15 eV for Te on S (4+), 0.10 eV for Te on S (2+), 0.25 eV for interstitial P (4+, spin 1/2), 0.60 eV for interstitial P (5+), 0.76 eV for Te on S (5+, spin 1/2), 0.49 eV for Te on S (3+, spin 1/2), 1.00 eV for Te on S (6+), 0.35 eV for interstitial Te (2+), 0.36 eV for the S vacancy (2+), 0.56 eV for the P vacancy (3+), 0.87 eV for interstitial S (4+), 0.49 eV for interstitial S (2+), 0.76 eV for interstitial S (3+, spin 1/2), 1.04 eV for S on P (3+), 1.78 eV for P on S (5+), 1.09 eV for P on S (3+), 1.11 eV for Te on P (3+), 1.49 eV for P on S (4+, spin 1/2), 0.79 eV for the P vacancy (2+, spin 1/2), 0.88 eV for interstitial P (2+, spin 1/2), 0.49 eV for the P vacancy (+), 0.62 eV for Te on S (+, spin 1/2), 1.43 eV for S on P (2+, spin 1/2), 1.44 eV for P on S (2+, spin 1/2), 0.86 eV for P on Te (+), 0.92 eV for the S vacancy (+, spin 1/2), 1.05 eV for Te on P (+), 1.23 eV for P on S (+), 1.30 eV for S on P (+), 1.41 eV for interstitial Te (+, spin 1/2) and 1.77 eV for interstitial P (+). Where a defect costs more at a greater charge, by these energies it never takes that charge with the Fermi level in the gap. For P on S (7+) and Te on S (8+) there is only a rough estimate from PBEsol, by which each would pin the Fermi level later. Interstitial Te (4+) has 6 S at 2.70 to 2.75 Å.", "n-type limit: not settled, since the whole cell rearranged around the S vacancy (4−), one form of Te on S (2−), Te on S (4−), one form of S on P (5−), S on P (7−), S on P (6−) and one form of S on Te (4−), which might pin first. The structures that did settle put it at 0.64 eV or more, counted from the conduction-band bottom into the gap. With the Fermi level at that value, the Te vacancy (4−) costs nothing. This is with chemical potentials, counted from the elements at 0 K, of −0.59 eV for P, 0.00 eV for Te and −0.06 eV for S, in equilibrium with elemental Te and solid P₄S₁₀ from the Materials Project.", "In that growth, with the Fermi level at the conduction-band bottom, the formation energies, in the order in which the acceptors would pin it, are −2.58 eV for the Te vacancy (4−), −1.87 eV for the P vacancy (3−), −1.20 eV for the S vacancy (2−), −3.10 eV for the Te vacancy (6−), −2.00 eV for the P vacancy (4−, spin 1/2), −2.35 eV for the P vacancy (5−), −1.40 eV for P on Te (3−), −0.67 eV for the P vacancy (2−, spin 1/2), −0.95 eV for Te on P (3−), −0.61 eV for S on Te (2−), −0.83 eV for S on P (3−), −0.83 eV for S on P (4−, spin 1/2), −0.19 eV for the S vacancy (−, spin 1/2), −0.50 eV for S on Te (3−, spin 1/2), −0.82 eV for S on P (5−), −0.32 eV for Te on S (2−), −0.55 eV for interstitial S (4−), −0.55 eV for S on Te (4−), −0.33 eV for P on S (3−), −0.10 eV for P on Te (−), −0.42 eV for interstitial S (5−, spin 1/2), −0.02 eV for Te on P (2−, spin 1/2), 0.11 eV for P on S (2−, spin 1/2), 0.27 eV for interstitial Te (3−, spin 1/2), 0.28 eV for S on P (2−, spin 1/2), 0.16 eV for Te on S (−, spin 1/2), 0.32 eV for interstitial S (2−), 0.61 eV for interstitial Te (2−), 0.33 eV for the P vacancy (−), 0.37 eV for Te on P (−), 0.52 eV for P on S (−), 0.68 eV for S on Te (−, spin 1/2), 0.85 eV for S on P (−), 0.99 eV for interstitial Te (−, spin 1/2), 1.04 eV for interstitial P (−) and 1.39 eV for interstitial S (−, spin 1/2). Where a defect costs more at a greater charge, by these energies it never takes that charge with the Fermi level in the gap. For interstitial P (3−), a lower form of interstitial Te (2−), interstitial Te (4−), interstitial S (3−), S on Te (6−) and S on Te (8−) there is only a rough estimate from PBEsol, by which each would pin the Fermi level later. Around the Te vacancy (4−), its 6 nearest S (at first 2.70 Å away) move about 0.05 Å outwards.", "The Te vacancy (2+), the S vacancy (4+), the S vacancy (3+), interstitial Te (5+), P on Te (3+), P on Te (2+), Te on P (2+), S on Te (2+), S on Te (+), the Te vacancy (2−) and the Te vacancy (3−) are left out, since each doesn't hold that charge here, and takes electrons from the valence band or from distant atoms. The Te vacancy (5−) and P on Te (2−) are left out, since each doesn't hold that charge here, and gives electrons to the conduction band or to distant atoms. Whether a defect holds a charge was tested only in PBEsol or r²SCAN, so a state that is left out might be held with the Fermi level between r²SCAN's band edge and HSE06's. A hole or an electron in a wide orbital that is made of a band's own states is taken to move with that band's edge from r²SCAN to HSE06. The formation energies above include that change, which is 0.21 eV for the P vacancy (2+, spin 1/2), 0.21 eV for the S vacancy (+, spin 1/2), 0.42 eV for interstitial P (5+), 0.21 eV for interstitial P (4+, spin 1/2), 0.21 eV for P on S (2+, spin 1/2), 0.21 eV for Te on S (+, spin 1/2), 0.21 eV for Te on S (3+, spin 1/2) and 0.21 eV for S on P (2+, spin 1/2)."]}, "run_times": {"this_property": ["Our DFT code, r²SCAN single point, 2 runs (9 atoms): 8 s (4×4×4 k-mesh) and 14 s (200 k-points) on 4 vCPUs (AMD EPYC).", "Our DFT code, r²SCAN single point with band energies, 3 runs (9 atoms, 4×4×4 k-mesh): from 30 s (bands at 30 k-points) to 37 s (bands at 49 k-points) on 4 vCPUs (Intel Xeon), summing to 1.7 min.", "Our DFT code, HSE06 single point with band energies (9 atoms, 4×4×4 k-mesh, bands at 3 k-points): 92 s on 16 vCPUs (AMD EPYC).", "Our DFT code, r²SCAN single point with band energies (9 atoms, 98 k-points, bands at 4 k-points): 6 s on 4 vCPUs (AMD EPYC).", "Our DFT code, r²SCAN DFPT Γ-point phonons, permittivity and Born charges with their ground state (9 atoms, 81 k-points, further k-points of its own for the field's response): 22 s on 16 vCPUs (AMD EPYC).", "pydefect, finite-size charge corrections, 326 runs: 2 to 5 s each on 4 vCPUs, summing to 14 min.", "Its runs, timed or not, include those on the perfect crystal, and any on an element, but not those behind its hull of competing phases."]}}